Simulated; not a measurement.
{"formula": "BaSb2B4O12", "space_group": "C2/c", "property": "band gap under pressure", "method": {"name": "r²SCAN, from cells of slightly less and more volume with the shape and atoms relaxed, at 0 K", "program": "dft", "known_error": "In our tests of r²SCAN on nine mostly stiff crystals without moments, the gap's dE/d ln V was on average 1.0 eV from the measured one and its dE/dP 7 meV per GPa, though a soft crystal's error per GPa can be many times that."}, "notes": ["The slopes leave out spin–orbit coupling, which can change them.", "The remaining notes are on the crystal's structure and ground state.", "The gap in r²SCAN is typically 20 to 30% too narrow, by our tests."], "structure": {"cell": {"a": 6.982, "b": 11.857, "c": 11.108, "beta": 102.64}, "sites": [["Ba", "4e", 0, 0.5339, 0.25], ["Sb", "4c", 0.25, 0.25, 0], ["Sb", "4e", 0, 0.1924, 0.25], ["B", "8f", 0.1175, 0.0273, 0.8915], ["B", "8f", 0.1482, 0.1719, 0.6203], ["O", "8f", 0.0279, 0.2617, 0.5872], ["O", "8f", 0.0768, 0.0621, 0.6232], ["O", "8f", 0.1531, 0.3186, 0.3423], ["O", "8f", 0.1627, 0.0768, 0.3543], ["O", "8f", 0.1939, 0.1824, 0.1486], ["O", "8f", 0.2255, 0.4049, 0.0624]], "relaxed_in": "r²SCAN", "starting_structure": "a measured one from the Crystallography Open Database"}, "values": {"gap_slope_with_pressure_meV_per_GPa": 86.2, "gap_slope_with_log_volume_eV": -6.85, "least_direct_gap_slope_with_log_volume_eV": -7.06, "hydrostatic_bulk_modulus_GPa": 79.5}, "ground_state": {"method": "r²SCAN", "program": "dft", "energy_above_hull_meV_per_atom": 0, "band_gap_eV": 4.34, "band_gap_with_spin_orbit_eV": 4.34, "magnetic_order": "none"}, "notes_on_the_results": {"notes": ["With 2% less and more volume (steps of 0.02 in ln V), and the shape and atoms relaxed, the pressure changes by +1.65 and −1.53 GPa, which is a bulk modulus of 79.5 GPa. Each 1% of volume changes a by 0.08%, b by 0.18% and c by 0.65%, and the angles too.", "The r²SCAN gap changes by +133 meV when squeezed and by −141 meV when stretched, so dE/d ln V is −6.85 eV and dE/dP is 86.2 meV per GPa.", "The least direct gap changes by +135 meV when squeezed and by −147 meV when stretched, so its dE/d ln V is −7.06 eV and its dE/dP is 88.9 meV per GPa."]}, "run_times": {"this_property": ["r²SCAN relaxation in a fixed cell, 7 runs (38 atoms, 96 k-points): from 20 s (2 steps) to 58 s (6 steps) on 16 vCPUs (AMD EPYC), summing to 4.9 min.", "r²SCAN single point with band energies, 3 runs (38 atoms, 24 k-points, bands at 50 k-points): 17 to 21 s each on 16 vCPUs (AMD EPYC), summing to 56 s.", "Together these used 93 vCPU-minutes."]}}